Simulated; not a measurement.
{"formula": "Mg5CdS6", "space_group": "C2/m", "property": "point defect", "of": {"defect": "interstitial H"}, "method": {"name": "DD-RSH-CAM supercell at one k-point, with the atoms held where r²SCAN left them after a search in PBEsol, and corrected for its size", "program": "VASP 6.6.1, with our DFT code for the band gap and the permittivities, and pydefect 0.10.1 for the correction", "known_error": "Hydrogen's levels were 0.13 eV from measured ones on average in eight semiconductors, though in wide gaps it came out deep where a shallow state is also seen."}, "notes": ["Charges from +1 to −1 were calculated, in a supercell of 48 atoms whose images lie 9.8 Å apart. There, at one mean-value k-point, away from Γ, VASP relaxed twelve defect structures with PBEsol, and then, with r²SCAN, the best at each charge that the defect held. A relaxation stops, often at its first step in the second functional, once it is predicted to gain under 4 meV more in the first or 8 meV in the second, and that gain is counted. One that runs out of steps may have up to 50 meV left. The size correction (after Kumagai and Oba) uses a static permittivity of 16.6 to 16.9 by axis.", "VASP then ran DD-RSH-CAM on four of the defect's structures and on the perfect cell, with the atoms held. Those are the states that were stable in r²SCAN or might become so, and the hybrid hasn't tested any other charge. The valence-band top is the perfect cell's highest level, moved by r²SCAN's step from its k-point to the true top, and the gap of 3.7 eV is DD-RSH-CAM's by our DFT code. DD-RSH-CAM's share of exact exchange falls from 100% at short range to 19% at long range, which is the inverse of the crystal's electronic permittivity, and is half way between at 0.4 Å.", "Only its likeliest places were calculated, so a lower one may have been missed. Only the nearest neighbours are listed, so longer bonds may be left out.", "The remaining notes are on the crystal's structure and ground state.", "The gap in r²SCAN is typically 20 to 30% too narrow, by our tests."], "values": {"host_band_gap_eV": 3.68, "stable_charges": [1, -1], "transition_levels": [{"charges": "+1/-1", "above_valence_band_eV": 2.91, "below_conduction_band_eV": 0.77}]}, "structure": {"cell": {"a": 6.436, "b": 11.143, "c": 6.434, "beta": 109.52}, "sites": [["Mg", "2a", 0, 0, 0], ["Mg", "4g", 0, 0.3349, 0], ["Mg", "4h", 0, 0.1674, 0.5], ["Cd", "2d", 0, 0.5, 0.5], ["S", "4i", 0.244, 0, 0.7561], ["S", "8j", 0.2448, 0.1704, 0.2466]], "relaxed_in": "r²SCAN", "starting_structure": "a calculated one from the Alexandria database"}, "ground_state": {"method": "r²SCAN", "program": "our DFT code", "energy_above_hull_meV_per_atom": 26, "magnetic_order": "none"}, "notes_on_the_results": {"notes": ["As the Fermi level rises through the gap, the defect's charge goes from +1 to −1. (+1/−1) lies 2.91 eV above the valence-band top and 0.77 eV below the conduction-band bottom. It takes more than one electron at once (negative U), and there the charge 0 lies 0.43 eV higher.", "Counting from the valence-band top, the study from r²SCAN's energies, in HSE06's gap of 3.1 eV, has (+1/−1) at 2.58 eV. That puts (+1/−1) 0.48 eV below HSE06's conduction-band bottom.", "At a charge of +1, it has 1 S at 1.41 Å. At a charge of −1, it has 1 Cd at 1.69 Å."]}, "run_times": {"this_property": ["Our DFT code, r²SCAN DFPT permittivity and Born charges with their ground state (12 atoms, 80 k-points, further k-points of its own for the field's response): 27 s on 16 vCPUs (AMD EPYC).", "Our DFT code, RPA@r²SCAN dielectric matrix at one q-point with its ground state (12 atoms, 3 k-points, 907 empty bands, 150 eV screening cutoff): 17 s on 16 vCPUs (Intel Xeon).", "Our DFT code, DD-RSH-CAM single point (12 atoms, 36 k-points): 28 s on 16 vCPUs (AMD EPYC).", "Our DFT code, DD-RSH-CAM's screened stand-in single point with band energies (12 atoms, 36 k-points, bands at 3 k-points): 78 s on 16 vCPUs (AMD EPYC).", "Our DFT code, r²SCAN single point (12 atoms, 36 k-points): 10 s on 4 vCPUs (AMD EPYC).", "Our DFT code, HSE06 single point with band energies (12 atoms, 36 k-points, bands at 3 k-points): 44 s on 16 vCPUs (AMD EPYC).", "Our DFT code, r²SCAN single point with band energies (12 atoms, 100 k-points, bands at 4 k-points): 17 s on 4 vCPUs (AMD EPYC).", "Our DFT code, r²SCAN DFPT Γ-point phonons, permittivity and Born charges with their ground state (12 atoms, 80 k-points, further k-points of its own for the field's response): 46 s on 16 vCPUs (AMD EPYC).", "pydefect, finite-size charge corrections, 17 runs: 2 to 3 s each on 4 vCPUs (AMD EPYC), summing to 44 s.", "Its runs, timed or not, include those on the perfect crystal, and the semilocal search for the defect's structures."]}}